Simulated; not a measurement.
{"formula": "La3Ni2Zn9", "space_group": "Immm", "property": "optical response and colour of a metal", "method": {"name": "r²SCAN", "program": "dft", "known_error": "In our tests on 21 metals, its reflectance near 633 nm missed the measured one by 4 percentage points in the median, but by 19 to 28 in copper, TiN and AuAl₂, and in an earlier test by 38 in VN."}, "notes": ["The spectrum is that of independent particles, without local fields or spin–orbit coupling. The free electrons' damping isn't calculated, but taken as 0.1 eV. The transitions between bands are smeared by 0.1 eV, and their lifetimes, which would smooth peaks and dips, are left out.", "A reflectance is a flat surface's at normal incidence, and the colour is that of its mirror reflection in daylight. They and ε are means over polarisations. The film is free-standing and has that mean ε, and the sunlight is AM1.5G. The sphere is far smaller than the wavelength, and a value for a range is a mean over photon energy.", "r²SCAN misplaces the f levels of La, so the transitions from or to them are unreliable.", "The lowest plasmon is taken as the first energy at which ε₁ rises through zero with an ε₂ under 2, or under 5 if that zero is sharp. The strongest peak of energy loss can lie far higher. Over 8 eV ε₁ often grazes zero, so the plasmon can be many eV wide, and another zero could have counted. Its energy hasn't been tested against measurement."], "structure": {"cell": {"a": 4.34, "b": 9.231, "c": 12.886}, "sites": [["La", "2a", 0, 0, 0], ["La", "4i", 0, 0, 0.3078], ["Ni", "4h", 0, 0.2053, 0.5], ["Zn", "2d", 0.5, 0, 0.5], ["Zn", "8l", 0, 0.2848, 0.1181], ["Zn", "8l", 0, 0.3515, 0.338]], "relaxed_in": "r²SCAN", "starting_structure": "a calculated one from the Alexandria database"}, "values": {"unscreened_plasma_energy_of_free_electrons_eV": 3.4, "least_unscreened_plasma_energy_over_polarisations_eV": 2.82, "polarisation_of_plasmon_and_onset": "along a", "lowest_plasmon_eV": 12.77, "interband_onset_eV": null, "reflectance_percent": {"450 nm": 59, "550 nm": 59, "633 nm": 60, "650 nm": 59}, "permittivity_at_633_nm": {"ε1": -5.4, "ε2": 21}, "interband_ε2": {"0.5 eV": 101, "0.75 eV": 70, "1 eV": 48, "1.25 eV": 32, "1.5 eV": 23, "2 eV": 20, "3 eV": 11, "5 eV": 6.9}, "plasmonic_quality_−ε1/ε2_at_633_nm": 0.26, "colour_CIELAB": {"L*": 82, "a*": 1, "b*": 1, "C*": 1}, "sunlight_absorbed_by_an_opaque_piece_percent": 35, "daylight_through_a_10_nm_film_percent": 24, "width_of_hyperbolic_range_eV": 0.0, "absorption_of_a_small_sphere_in_water_um2_per_um3": {"400 to 700 nm": 18, "700 to 1350 nm": 4.8}, "mean_interband_ε2_from_800_to_2500_nm": 51}, "ground_state": {"method": "r²SCAN", "program": "dft", "energy_above_hull_meV_per_atom": 61, "magnetic_order": "none"}, "notes_on_the_results": {"notes": ["The free electrons' plasma energy is 3.40 eV (4.1 along a, 2.8 along b and 3.2 along c). The plasmon is given for light polarised along a, where the crystal conducts best. That polarisation's ε₁ first rises through zero at 4.59 eV, but with an ε₂ of 5.9 that is too damped to count as a plasmon. The lowest zero that is sharp, or has little loss, is the plasmon at 12.77 eV.", "For light polarised along a, the ε₂ of the transitions between bands is already over 1 at 0.3 eV, the lowest energy that is looked at, so no onset is given. A clear window, in which it stays under 1 just above the plasmon, is looked for only where the plasmon lies under 5 eV.", "The absorption of a small sphere of it in water has no strong, clear peak between 0.5 and 5 eV, but rises to 75 μm² per μm³ by 5 eV. The sphere's plasmon needs ε₁ near −3.5 and a small ε₂.", "From 4.60 eV to 4.99 eV, ε₁ is negative for one polarisation and positive for another, and that is the widest of several such stretches. But to count as hyperbolic it has to be larger in size than ε₂ in both, and no such range is 0.05 eV wide. Within that stretch it comes nearest at 4.88 eV, where ε is 0.88 + 7.2i along a, −2.5 + 5.9i along b and −1.6 + 6.7i along c."]}, "run_times": {"this_property": ["r²SCAN single point with independent-particle optics (14 atoms, 288 k-points, 144-point k-mesh for the optics, 213 bands, k·p interpolation between the k-points): 1.7 min on 16 vCPUs (Intel Xeon)."]}}